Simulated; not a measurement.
{"formula": "Nb3VSe6", "space_group": "P6_322", "property": "surface energy and work function", "of": {"face": "(1 0 -1 1)", "terminations": ["Se, with Nb at 0.19 Å, Se at 0.39 Å, Se at 0.81 Å, Nb at 1.00 Å, Se at 1.17 Å, Se at 1.63 Å, Nb at 1.81 Å, Se at 1.98 Å and V at 2.22 Å beneath it as cut", "Se, with Nb at 0.19 Å, Se at 0.36 Å, Se at 0.82 Å, Nb at 1.00 Å, Se at 1.17 Å and V at 1.40 Å beneath it as cut"]}, "method": {"name": "r²SCAN on a slab", "program": "dft", "known_error": "In our r²SCAN tests on four faces of Fe and Ni, work functions were 0.25 to 1.0 eV too low, and Fe's mean surface energy matched measurement; other magnets' are untested."}, "notes": ["The slab was started in the crystal's magnetic order, and no other was tried at the face.", "The surface stress is rough: in our test on one face of a metal, it went from 0.8 to 1.9 N/m with the mesh and the thickness.", "The moments are sizes, for each element's outermost atoms, however deep those lie. Each is within a sphere whose radius is about 0.4 of its atom's shortest bond, so a change in that bond at the face changes the value by that alone.", "The cut breaks 11.9 Nb–Se (2.60 to 2.62 Å), 9.6 Nb–Nb (3.50 Å) and 1.2 V–Se (2.55 Å) bonds per nm², for the two new faces together.", "The slab's two sides differ, so its energy and stress are their means, and any pair of numbers is in the order of the terminations.", "The slab is bare and stoichiometric. A learned potential (PET-OMat) chose its cut and starting positions, from which r²SCAN relaxed it, with its middle held. A reconstruction may have been missed, and no other thickness was tried.", "The remaining notes are on the crystal's structure and ground state.", "Without a U, r²SCAN can turn an insulating sulfide or selenide with moments into a metal, as r²SCAN did GaV₄S₈ in our tests, though most such metals had no gap in HSE06 either.", "r²SCAN can give a metal moments that are too large, or that the real one lacks, and can choose the wrong order."], "caution": "The crystal's structure or ground state is in some doubt; see the notes after the results.", "values": {"mean_surface_energy_J_per_m2": 1.26, "work_function_eV": [4.79, 4.57], "mean_tensile_surface_stress_averaged_over_directions_N_per_m": 0.5, "outer_atoms_move_out_from_slab_middle_A": [{"Se": 0.07}, {"Se": 0.11}], "moment_within_spheres_of_topmost_atoms_μB": [{"V": 2.04}, {"V": 2.25}], "their_moment_within_spheres_in_the_crystal_μB": [{"V": 1.97}, {"V": 1.97}]}, "structure": {"cell": {"a": 6.056, "c": 12.797}, "sites": [["Nb", "2a", 0, 0, 0], ["Nb", "4f", "1/3", "2/3", 0.5001], ["V", "2c", "1/3", "2/3", 0.25], ["Se", "12i", 0.002, 0.3327, 0.8706]], "relaxed_in": "r²SCAN", "starting_structure": "a calculated one from the Materials Project", "slab": {"atoms": 60, "thickness_A": 14.6, "surface_cell": {"a": 6.06, "b": 14.16, "gamma": 77.6}}}, "ground_state": {"method": "r²SCAN", "program": "dft", "energy_above_hull_meV_per_atom": 0, "magnetic_order": "ferromagnetic", "kind_of_order_is_decided_in_this_method": false}, "notes_on_the_results": {"notes": ["Another cut of this face gives 1.29 J/m², as the mean of its two sides.", "The remaining notes are on the crystal's structure and ground state.", "The magnetic order is undecided, since the lowest states are too close to rank with confidence."]}, "run_times": {"this_property": ["The learned potential PET-OMat, first guess at the structure, which DFT may not use (20 atoms): 15 s on 4 vCPUs (AMD EPYC).", "The learned potential PET-OMat, screening and relaxations of candidate slabs, 3 runs (at most 96 atoms): from 33 s (1 face) to 2.0 min (9 faces) on 16 vCPUs, summing to 3.5 min.", "r²SCAN relaxation in a fixed cell, 7 runs (spin-polarised, cell with vacuum): from 74 s (20 atoms, 36 k-points, 4 steps) to 14 min (60 atoms, 18 k-points, 8 steps) on 16 vCPUs (Intel Xeon), summing to 47 min.", "r²SCAN single point, 11 runs (spin-polarised): from 53 s (20 atoms, 81 k-points, cell with vacuum) to 9.8 min (60 atoms, 36 k-points, cell with vacuum) on 16 vCPUs (Intel Xeon), summing to 55 min.", "Together these used 28 vCPU-hours.", "These runs were for 7 cuts of its faces together."]}}